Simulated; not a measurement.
{"formula": "BaMnN3", "space_group": "Cmcm", "property": "electric field gradients and quadrupole couplings", "method": {"name": "r²SCAN", "program": "dft", "known_error": "In our tests on 74 crystals, none a known magnet or with a U, 83 quadrupole couplings lay typically 10% from the measured ones, but small ones can be far off, and in four salts with nearly degenerate d orbitals Fe's Mössbauer splittings were mostly 1.6 to 3 times too large."}, "notes": ["The gradients are for atoms at rest. Vzz is the tensor's principal value of largest size. A coupling is the size of eQVzz/h, for the isotope's tabulated quadrupole moment Q (Stone, IAEA, INDC(NDS)-0833, 2021). A site's number counts its element's sites in the structure's order.", "The remaining notes are on the crystal's structure and ground state.", "r²SCAN can give a metal moments that are too large, or that the real one lacks, and can choose the wrong order."], "caution": "Some of these results are doubtful; see the notes after them.", "values": {"sites": {"Ba": {"Vzz_1e21_V_per_m2": 2.56, "asymmetry": 0.72, "isotope": "137Ba", "quadrupole_coupling_size_MHz": 14.6, "highest_NQR_line_MHz": 7.92}, "Mn": {"Vzz_1e21_V_per_m2": 3.35, "asymmetry": 0.0, "Vzz_axis": "at 27° to its shortest bond (to N)", "isotope": "55Mn", "quadrupole_coupling_size_MHz": 26.7, "highest_NQR_line_MHz": 8.01}, "N1": {"Vzz_1e21_V_per_m2": -2.19, "asymmetry": 0.53, "isotope": "14N", "quadrupole_coupling_size_MHz": 1.08, "highest_NQR_line_MHz": 0.954}, "N2": {"Vzz_1e21_V_per_m2": 2.25, "asymmetry": 0.68, "isotope": "14N", "quadrupole_coupling_size_MHz": 1.11, "highest_NQR_line_MHz": 1.02}}}, "structure": {"cell": {"a": 4.161, "b": 12.606, "c": 5.727}, "sites": [["Ba", "4c", 0, 0.3703, 0.25], ["Mn", "4c", 0, 0.0842, 0.25], ["N", "4a", 0, 0, 0], ["N", "8g", 0.1517, 0.6735, 0.25]], "relaxed_in": "r²SCAN", "starting_structure": "a calculated one from the Alexandria database"}, "ground_state": {"method": "r²SCAN", "program": "dft", "energy_above_hull_meV_per_atom": 9, "magnetic_order": "antiferromagnetic"}, "notes_on_the_results": {"notes": ["By Löwdin's projections, Mn's d orbitals hold 5.53 electrons, and dxy + dx²−y² − (dxz + dyz)/2 − dz² is +0.14, with z along the axis of Vzz. These counts move charge from anions to cations, so they compare only between sites with like neighbours, and to about 0.03 electron. A positive imbalance makes Vzz more positive, but uneven p orbitals, which aren't counted, often outweigh it.", "At Ba, N1 and N2, a coarser mesh of k-points may change the gradient by up to a quarter, or by 0.04 × 10²¹ V/m² where it is small.", "The gradients are those of the magnetic state, whose order, uneven filling of the orbitals or slight distortion can give a site a gradient or an asymmetry that the structure's symmetry forbids. Where it makes a site's atoms differ, the largest is given. Vzz runs from −2.19 to −0.73 at N1. An NQR line leaves out the hyperfine field of that order, which would split it.", "The remaining notes are on the crystal's structure and ground state.", "In its magnetic order, a distortion strains the crystal by up to 0.5% and shifts atoms by up to 0.02 Å, which is averaged out in the structure that is given.", "The ground state's bands, in r²SCAN, touch or overlap only slightly, and that functional can close a real gap."]}, "run_times": {"this_property": ["r²SCAN single point with electric field gradients, 2 runs (20 atoms, spin-polarised): 30 s (288 k-points) and 75 s (648 k-points) on 16 vCPUs.", "r²SCAN single point (20 atoms, 288 k-points, spin-polarised): 39 s on 16 vCPUs (AMD EPYC).", "Together these used 38 vCPU-minutes."]}}